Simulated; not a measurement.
{"formula": "Bi2(SeO3)3", "space_group": "P2_1/c", "property": "point defect", "of": {"defect": "F on O's site", "site": ["O", "4e", 0.057, 0.0506, 0.4326]}, "method": {"name": "DD-RSH-CAM supercell at one k-point, with the atoms held where r²SCAN left them after a search in PBEsol, and corrected for its size", "program": "VASP 6.6.1, with our DFT code for the band gap and the permittivities, and pydefect 0.10.1 for the correction", "known_error": "Seventeen donors' levels were 0.19 eV from measured ones on average, but the six deeper than 0.1 eV were 0.4 off and the worst 1.7."}, "notes": ["Only the nearest neighbours are listed, so longer bonds may be left out.", "In our tests on nine oxides of Zn, Cd or main-group metals, DD-RSH-CAM's gap was always wider than the measured one, by 0.7 eV on average. So this gap may be too wide, and levels may lie nearer one edge or both than is given.", "The remaining notes are on the crystal's structure and ground state.", "With spin–orbit coupling a gap in r²SCAN is usually too narrow, so it needn't be nearer the real one than the gap without."], "caution": "Some of these results are doubtful; see the notes after them.", "values": {"host_band_gap_eV": 5.86, "stable_charges": [1, -1], "further_charges_may_be_stable": true, "transition_levels": [{"charges": "+1/-1", "above_valence_band_eV": 3.51, "below_conduction_band_eV": 2.35}]}, "structure": {"cell": {"a": 13.543, "b": 4.735, "c": 15.402, "beta": 117.67}, "sites": [["Bi", "4e", 0.1534, 0.1377, 0.3439], ["Bi", "4e", 0.3313, 0.1332, 0.6887], ["Se", "4e", 0.0682, 0.7165, 0.1234], ["Se", "4e", 0.3293, 0.6224, 0.5185], ["Se", "4e", 0.4286, 0.5934, 0.8673], ["O", "4e", 0.0452, 0.6505, 0.7181], ["O", "4e", 0.057, 0.0506, 0.4326], ["O", "4e", 0.1567, 0.0551, 0.6827], ["O", "4e", 0.2131, 0.7039, 0.4109], ["O", "4e", 0.288, 0.6789, 0.6061], ["O", "4e", 0.2976, 0.0359, 0.293], ["O", "4e", 0.3179, 0.2377, 0.0102], ["O", "4e", 0.4127, 0.5573, 0.3395], ["O", "4e", 0.4892, 0.0337, 0.3003]], "relaxed_in": "r²SCAN", "starting_structure": "a measured one from the Crystallography Open Database"}, "ground_state": {"method": "r²SCAN", "program": "our DFT code", "energy_above_hull_meV_per_atom": 0, "magnetic_order": "none"}, "notes_on_the_results": {"notes": ["Charges from +1 to −1 were calculated, in a supercell of 112 atoms whose images lie 9.5 Å apart. There, at one mean-value k-point, away from Γ, VASP relaxed eleven defect structures with PBEsol, and then, with r²SCAN, the best at each charge that the defect held. A relaxation stops, often at its first step in the second functional, once it is predicted to gain under 4 meV more in the first or 8 meV in the second, and that gain is counted. One that runs out of steps may have up to 50 meV left. The size correction (after Kumagai and Oba) uses a static permittivity of 15 to 26 by axis. Of three sites it is on the one that is lowest at a charge of +1, by 0.16 and 0.31 eV in PBEsol. Its other charges were started only there, and on another site its levels may differ. Of the nine sites that O has, only three were calculated.", "VASP then ran DD-RSH-CAM on three of the defect's structures and on the perfect cell, with the atoms held. Those are the states that were stable in r²SCAN or might become so, and the hybrid hasn't tested any other charge. The valence-band top is the perfect cell's highest level, moved by r²SCAN's step from its k-point to the true top, and the gap of 5.9 eV is DD-RSH-CAM's by our DFT code. These values leave out spin–orbit coupling, which narrows the ground state's gap by 0.72 eV. DD-RSH-CAM's share of exact exchange falls from 100% at short range to 24% at long range, which is the inverse of the crystal's electronic permittivity, and is half way between at 0.4 Å.", "As the Fermi level rises through the gap, the defect's charge goes from +1 to −1. (+1/−1) lies 3.51 eV above the valence-band top and 2.35 eV below the conduction-band bottom. It takes more than one electron at once, but there the charge 0 lies 0.01 eV higher, so near that a negative U isn't shown.", "Counting from the valence-band top, the study from r²SCAN's energies, in HSE06's gap of 4.8 eV, has (+1/0) at 2.54 eV; (0/−1) at 2.56 eV. That puts (+1/0) 2.23 eV and (0/−1) 2.22 eV below HSE06's conduction-band bottom.", "At a charge of +1, it has 1 Se at 1.83 Å, where O had 1 Se at 1.70 Å and 1 Bi at 2.32 Å (of which 1 Bi is now 2.78 Å away), and lies 0.3 Å off the site. At a charge of −1, it has 2 Bi at 2.30 to 2.41 Å and 2 O at 2.64 to 2.73 Å, where O had 1 Se at 1.70 Å and 1 Bi at 2.32 Å (of which 1 Se is now 2.87 Å away), and lies 1.5 Å off the site.", "At a charge of −1, DD-RSH-CAM leaves a force of 1.5 eV/Å, net of any in the perfect cell, on an atom, so that state might gain up to some tenths of an eV by relaxing.", "The remaining notes are on the crystal's structure and ground state.", "The ground state's band edges weren't searched for again with spin–orbit coupling, so its gap with that may be too wide.", "Without spin–orbit coupling, a wide gap in r²SCAN of an oxide of Bi is typically within about 10% of the measured edge of absorption."]}, "run_times": {"this_property": ["Our DFT code, r²SCAN DFPT permittivity and Born charges with their ground state (56 atoms, 15 k-points, further k-points of its own for the field's response): 77 s on 16 vCPUs (AMD EPYC).", "Our DFT code, RPA@r²SCAN dielectric matrix at one q-point with its ground state (56 atoms, 2 k-points, 3,649 empty bands, 100 eV screening cutoff): 7.0 min on 16 vCPUs (AMD EPYC).", "Our DFT code, DD-RSH-CAM single point (56 atoms, 8 k-points): 4.5 min on 32 vCPUs (Intel Xeon).", "Our DFT code, DD-RSH-CAM's screened stand-in single point with band energies (56 atoms, 8 k-points, bands at 5 k-points): 8.4 min on 32 vCPUs (Intel Xeon).", "Our DFT code, HSE06 single point with band energies (56 atoms, 8 k-points, bands at 5 k-points): 7.0 min on 32 vCPUs (AMD EPYC).", "Our DFT code, r²SCAN single point with band energies (56 atoms, 30 k-points, bands at 4 k-points): 17 s on 16 vCPUs (AMD EPYC).", "Our DFT code, r²SCAN DFPT Γ-point phonons, permittivity and Born charges with their ground state (56 atoms, 15 k-points, further k-points of its own for the field's response): 7.0 min on 16 vCPUs (AMD EPYC).", "pydefect, finite-size charge corrections, 12 runs: 2 to 4 s each on 4 vCPUs (AMD EPYC), summing to 30 s.", "Its runs, timed or not, include those on the perfect crystal, and the semilocal search for the defect's structures."]}}